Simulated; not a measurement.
{"formula": "AcSiS3", "space_group": "P2_1/c", "property": "band gap", "method": {"name": "HSE06, without phonons or spin–orbit coupling, but for the values that name the coupling", "program": "dft", "known_error": "In our tests on 150 semiconductors to which it gave 1 to 4 eV, HSE06 missed the measured gap by 0.3 eV on average, and was up to about 1 eV too narrow in ionic ones."}, "notes": ["HSE06's band edges were sought on its k-mesh, at points where the ground state's bands lie at or near their edges, and where its own levels pointed to a narrower gap. So a place that symmetry doesn't fix is usually taken from those bands, and is only rough.", "The change that spin–orbit coupling makes to the gap is from HSE06 made self-consistent with it.", "Coordinates of k are in the reciprocal axes of the conventional cell."], "structure": {"cell": {"a": 6.661, "b": 7.821, "c": 11.32, "beta": 123.9}, "sites": [["Ac", "4e", 0.2041, 0.122, 0.249], ["Si", "4e", 0.1408, 0.6017, 0.0674], ["S", "4e", 0.0709, 0.1904, 0.9356], ["S", "4e", 0.2958, 0.6829, 0.9558], ["S", "4e", 0.3852, 0.0041, 0.7704]], "relaxed_in": "r²SCAN+rVV10", "starting_structure": "a calculated one from the Alexandria database"}, "values": {"band_gap_eV": 3.65, "gap_type": "indirect", "valence_top_at": "Γ", "conduction_bottom_at": "near k = (0.37, 0.21, −0.64)", "least_direct_gap_eV": 3.8, "least_direct_gap_at": "near k = (0.11, 0.03, −0.27)", "band_gap_with_spin_orbit_eV": 3.64, "least_direct_gap_with_spin_orbit_eV": 3.79}, "ground_state": {"method": "r²SCAN+rVV10", "program": "dft", "energy_above_hull_meV_per_atom": 0, "band_gap_eV": 3.08, "band_gap_with_spin_orbit_eV": 3.08, "magnetic_order": "none"}, "run_times": {"this_property": ["HSE06 single point with band energies, 2 runs (20 atoms): 70 s (8 k-points, bands at 2 k-points) and 3.8 min (12 k-points, bands at 9 k-points) on 32 vCPUs (AMD EPYC).", "HSE06+SOC single point with band energies (20 atoms, 8 k-points, bands at 2 k-points): 24 min on 32 vCPUs (Intel Xeon).", "Together these used 15 vCPU-hours."]}}